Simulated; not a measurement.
{"material": "amorphous SiO₂/largely crystalline HfO₂ with an oxide layer of U, at 10.9×10¹⁴ cations/cm²", "family": "thinner and thicker dipole layers between amorphous silica and largely crystalline hafnia", "design": {"dopant": "U", "codopant": null, "share": 50, "cations": 12}, "added_cations_1e14_per_cm2": {"U": 10.88}, "method": "Learned potentials made this structure. NEP89 quenched the two films, and PET-MAD relaxed them, and then, with every mass set to 25 u, melted the middle of the stack at 5000 K, held it at 3200 K for 4.5 ps, cooled it to 1400 K in 9 ps and then to 100 K, and relaxed it. r²SCAN at 500 eV (PAW, Γ point, dipole correction) then relaxed it for up to 12 steps, towards 0.12 eV/Å. Atoms tagged 0 stayed where the potentials put them, and those tagged 2 moved as one body. The undoped stacks' and crystalline oxides' values were calculated beforehand in the DFT code, with the same PAW files. A threshold shift is the vacuum step of a blank, which is the same stack with a layer of HfO₂, less this stack's. The blank's layer has as many cations as this one. What HSE06 adds to the blank is taken from a blank with eight. No cell was tested for whether bonds still join the silica to the hafnia.", "check_against_measurements": "At this dose the method failed its check. With La, Al and Y, mean shifts from the blank were 0.37 V off, where predicting no shift gives 0.29, though the three came out in the measured order. From the stack with no layer, which wasn't the check's zero, they were 0.20 V off. The measured values were interpolated or scaled from other doses, and the other elements and quantities are unchecked at this one. No measured shift was compared for U.", "limits": "There is no silicon channel, gate metal or fixed charge, and the layer was put at the interface by hand. The potentials have no explicit long-range electrostatics. PET-MAD's energies favour large dipoles more than r²SCAN's do, so it probably exaggerates differences between layers. The slab's free faces can set its gap. The melt's height is fixed by an assumed volume for each oxide, which the added thickness mostly repeats.", "note": "This is one small glass. Its step scatters from glass to glass by 0.6 to 1.2 V, depending on the layer, so only the mean of many is a prediction. A state's shares are as the DFT code divides it among the atoms, and another division would give other shares.", "zero_of_the_shifts": "The blank only adds HfO₂ to HfO₂, which should shift nothing, yet its vacuum step lies 0.41 ± 0.05 V from that of the stack with no layer, for an unknown cause. So the zero of these shifts is unsure by about that much, and those from the blank were mostly more negative than the measured ones. This layer's mean shift is negative from the blank and positive from the stack with no layer, so the calculation doesn't show which way it moves a threshold.", "threshold_shift_of_all_cells_V": {"mean": -0.301, "standard_error": 0.068, "cells": 117, "mean_from_the_stack_with_no_layer": 0.096}, "r2SCAN": {"vacuum_step_hafnia_less_silica_eV": -1.863, "slab_gap_eV": 1.47, "highest_filled_state_shares": {"O": 0.82, "Si": 0.02, "Hf": 0.0, "U": 0.16}, "lowest_empty_state_shares": {"O": 0.09, "Si": 0.0, "Hf": 0.0, "U": 0.91}, "threshold_shift_V": -0.082, "largest_force_left_eV_per_angstrom": 0.683, "dopants": {"U": {"effective_coordination_number": 4.33, "oxygen_bond_angstrom": 1.997, "share_of_its_oxygens_on_Si": 0.18, "share_of_its_oxygens_on_Hf": 0.45}}, "Si_O_Si_bridges": 43, "oxygens_on_one_Si": 10, "O_O_bonds": 0}, "structure_from_the_learned_potentials": {"cell_angstrom": [10.5, 10.5, 33.0], "elements": "O O O O O Si Si O O O O O O O Si O O Si O O O Si Si Si Si O O Si O O O Si O Si O O O O O O O Si O O O Si O Si O O Si Si O O Si O Si O O Si Si O O O Si O Si O O Si O Si Hf Hf Hf Hf Hf O O O O Hf O O Hf O Hf Hf Hf O O O O Hf O Hf O O O O O O O O O O O O O O O Hf Hf O Hf O Hf O O O Hf O Hf O O O O Hf O Hf O Hf Hf Hf O O O O O O O O O Hf U U O U U O U U O O U O O U O O O O O O O O U O U O O O O O O O U O O U O O O O O O O O O O O O", "tags": "111011110011111000011110100010110000011011011000010000010010110001100001212121212122212122111222111222212211211212212212111122111111212212212211111111111111111111111111111111111111111111111111", "positions_angstrom": [[7.276, 9.724, 11.928], [2.05, 6.492, 13.437], [2.179, 4.547, 10.192], [6.349, 4.383, 5.934], [6.789, 9.055, 9.322], [7.756, 9.758, 10.404], [1.776, 3.685, 11.509], [2.551, 7.577, 10.746], [3.03, 7.819, 6.287], [0.044, 4.913, 8.665], [7.934, 0.779, 9.958], [7.018, 7.228, 12.34], [5.968, 3.32, 13.916], [6.527, 4.771, 11.74], [0.188, 0.542, 17.354], [4.617, 9.996, 6.455], [5.6, 1.878, 5.941], [1.66, 4.864, 8.721], [2.139, 3.711, 7.689], [4.295, 5.578, 14.174], [8.882, 5.81, 11.266], [7.08, 3.652, 12.83], [2.496, 8.765, 9.666], [7.954, 4.515, 6.199], [7.261, 6.112, 11.189], [3.749, 8.804, 8.636], [10.024, 2.492, 7.62], [2.183, 3.877, 6.068], [5.934, 2.584, 10.223], [4.959, 3.397, 8.014], [6.939, 8.809, 14.496], [7.605, 8.58, 13.045], [3.728, 3.622, 5.638], [8.817, 10.15, 6.335], [9.662, 0.844, 5.603], [1.021, 2.878, 5.473], [1.15, 9.013, 8.633], [1.196, 1.371, 21.638], [6.729, 6.535, 9.698], [2.187, 6.271, 8.126], [0.394, 4.277, 12.1], [1.925, 1.02, 10.113], [5.723, 0.973, 8.413], [9.221, 8.98, 10.251], [1.288, 1.607, 16.769], [6.803, 7.678, 8.486], [1.872, 5.429, 5.659], [10.202, 9.527, 9.117], [5.679, 7.827, 7.317], [2.606, 10.128, 10.555], [5.149, 3.364, 6.386], [10.038, 2.383, 5.992], [9.385, 9.998, 7.836], [8.171, 4.303, 7.814], [5.798, 0.552, 6.831], [3.306, 1.762, 9.401], [9.48, 3.697, 8.562], [8.848, 3.365, 5.452], [7.569, 2.307, 12.081], [4.233, 8.568, 7.122], [9.58, 5.092, 12.546], [8.758, 3.178, 9.922], [7.244, 10.468, 6.452], [8.555, 5.945, 5.682], [9.135, 7.288, 6.401], [1.52, 2.132, 11.202], [4.857, 2.17, 9.081], [8.223, 7.359, 7.76], [0.26, 7.228, 6.579], [1.817, 6.752, 6.615], [8.934, 8.699, 5.6], [7.526, 2.236, 10.483], [0.978, 1.4, 27.111], [4.963, 1.238, 23.446], [3.573, 3.15, 26.026], [7.582, 6.577, 22.214], [8.821, 6.65, 26.003], [8.073, 2.923, 20.016], [2.456, 4.899, 25.731], [4.141, 3.117, 23.852], [7.702, 4.901, 25.718], [8.018, 3.24, 21.975], [4.944, 3.154, 27.5], [7.386, 10.145, 27.536], [6.238, 1.399, 27.122], [5.644, 8.61, 18.712], [3.574, 6.652, 26.024], [7.793, 10.425, 22.282], [8.819, 10.15, 26.002], [2.13, 3.148, 27.548], [9.745, 4.137, 16.495], [3.779, 6.63, 23.965], [9.98, 10.128, 16.219], [6.238, 4.9, 27.12], [10.188, 3.15, 27.478], [0.982, 4.898, 27.113], [6.589, 4.656, 22.322], [5.337, 2.76, 20.181], [9.198, 8.596, 13.287], [4.983, 1.406, 25.541], [4.984, 8.4, 25.54], [7.387, 6.65, 27.534], [2.129, 6.651, 27.54], [7.935, 6.558, 20.056], [7.702, 8.4, 25.716], [10.23, 1.404, 25.522], [9.147, 1.427, 21.96], [9.119, 3.212, 23.808], [10.231, 8.404, 25.523], [4.114, 1.655, 17.898], [1.072, 10.212, 23.616], [6.24, 8.398, 27.118], [4.918, 5.035, 23.438], [7.386, 3.151, 27.536], [0.982, 8.401, 27.111], [8.972, 6.663, 23.854], [3.571, 10.153, 26.023], [4.942, 10.153, 27.495], [3.714, 1.179, 21.849], [2.128, 10.151, 27.544], [8.954, 3.197, 18.166], [3.43, 8.332, 21.98], [4.943, 8.275, 23.36], [3.509, 1.749, 14.787], [10.189, 6.651, 27.478], [4.942, 6.652, 27.5], [4.252, 4.127, 16.233], [10.296, 8.423, 23.37], [1.651, 4.044, 14.833], [7.467, 8.515, 19.527], [1.717, 7.19, 19.264], [0.053, 5.106, 23.32], [8.82, 3.151, 26.003], [0.001, 1.515, 23.416], [2.455, 1.403, 25.728], [10.231, 4.899, 25.525], [3.733, 4.85, 21.837], [2.458, 8.404, 25.73], [4.981, 4.905, 25.54], [10.12, 4.591, 19.225], [10.186, 10.156, 27.477], [7.702, 1.4, 25.725], [6.672, 1.809, 22.573], [4.161, 6.182, 16.138], [10.089, 6.39, 19.764], [6.074, 8.618, 16.404], [7.106, 3.126, 17.661], [6.23, 1.742, 19.024], [2.3, 10.112, 21.856], [7.798, 8.55, 17.528], [2.399, 3.367, 21.515], [3.166, 0.651, 16.67], [0.427, 0.55, 9.602], [6.241, 6.742, 23.687], [3.899, 3.613, 14.344], [3.086, 3.752, 12.447], [3.751, 10.09, 23.906], [0.277, 9.648, 14.259], [9.095, 5.112, 21.84], [8.49, 4.233, 13.396], [5.09, 10.311, 16.179], [2.29, 9.874, 15.608], [3.384, 9.576, 19.858], [10.312, 6.684, 17.511], [4.366, 7.9, 15.086], [8.593, 8.466, 22.029], [0.418, 5.366, 15.467], [6.022, 6.644, 16.712], [1.416, 7.956, 17.366], [6.866, 0.553, 17.86], [10.026, 6.072, 13.773], [2.45, 3.071, 19.728], [7.242, 10.343, 20.36], [2.153, 6.005, 16.618], [1.054, 4.982, 21.453], [0.958, 6.829, 23.453], [4.015, 7.772, 19.818], [1.692, 9.125, 13.018], [9.727, 8.214, 19.576], [3.322, 7.623, 12.855], [3.453, 8.052, 17.494], [4.455, 6.092, 19.419], [1.21, 9.984, 18.134], [5.97, 7.833, 21.338], [4.577, 8.746, 12.353], [10.376, 0.808, 13.637], [0.725, 7.807, 15.4], [0.845, 8.842, 21.567], [1.222, 3.28, 23.394], [6.176, 9.952, 23.354], [9.075, 10.227, 23.912], [9.648, 1.361, 18.245]]}, "structure_after_r2SCAN": {"cell_angstrom": [10.5, 10.5, 33.0], "elements": "O O O O O Si Si O O O O O O O Si O O Si O O O Si Si Si Si O O Si O O O Si O Si O O O O O O O Si O O O Si O Si O O Si Si O O Si O Si O O Si Si O O O Si O Si O O Si O Si Hf Hf Hf Hf Hf O O O O Hf O O Hf O Hf Hf Hf O O O O Hf O Hf O O O O O O O O O O O O O O O Hf Hf O Hf O Hf O O O Hf O Hf O O O O Hf O Hf O Hf Hf Hf O O O O O O O O O Hf U U O U U O U U O O U O O U O O O O O O O O U O U O O O O O O O U O O U O O O O O O O O O O O O", "tags": "111011110011111000011110100010110000011011011000010000010010110001100001212121212122212122111222111222212211211212212212111122111111212212212211111111111111111111111111111111111111111111111111", "positions_angstrom": [[7.188, 9.8, 11.866], [1.915, 7.05, 13.629], [2.179, 4.556, 10.19], [6.349, 4.383, 5.934], [6.803, 9.093, 9.267], [7.735, 9.813, 10.361], [1.792, 3.753, 11.539], [2.527, 7.675, 10.809], [3.03, 7.819, 6.287], [0.044, 4.913, 8.665], [7.935, 0.841, 9.962], [7.143, 7.321, 12.396], [5.949, 3.568, 13.967], [6.524, 4.879, 11.761], [0.055, 1.586, 17.226], [4.617, 9.996, 6.455], [5.6, 1.878, 5.941], [1.66, 4.864, 8.721], [2.139, 3.711, 7.689], [4.307, 6.152, 14.254], [8.901, 5.834, 11.251], [7.072, 3.761, 12.844], [2.493, 8.807, 9.65], [7.954, 4.515, 6.199], [7.298, 6.202, 11.221], [3.749, 8.804, 8.636], [10.024, 2.492, 7.62], [2.183, 3.877, 6.068], [5.924, 2.613, 10.224], [4.959, 3.397, 8.014], [6.892, 9.016, 14.488], [7.58, 8.753, 13.046], [3.728, 3.622, 5.638], [8.817, 10.15, 6.335], [9.662, 0.844, 5.603], [1.021, 2.878, 5.473], [1.15, 9.013, 8.633], [0.904, 2.66, 21.808], [6.726, 6.602, 9.746], [2.187, 6.271, 8.126], [0.41, 4.327, 12.138], [1.949, 1.061, 10.139], [5.723, 0.973, 8.413], [9.204, 9.022, 10.261], [1.338, 2.47, 16.714], [6.803, 7.678, 8.486], [1.872, 5.429, 5.659], [10.202, 9.527, 9.117], [5.679, 7.827, 7.317], [2.629, 10.154, 10.566], [5.149, 3.364, 6.386], [10.038, 2.383, 5.992], [9.385, 9.998, 7.836], [8.171, 4.303, 7.814], [5.798, 0.552, 6.831], [3.305, 1.774, 9.386], [9.48, 3.697, 8.562], [8.848, 3.365, 5.452], [7.496, 2.384, 12.112], [4.233, 8.568, 7.122], [9.591, 5.138, 12.549], [8.764, 3.215, 9.948], [7.244, 10.468, 6.452], [8.555, 5.945, 5.682], [9.135, 7.288, 6.401], [1.647, 2.176, 11.276], [4.861, 2.175, 9.075], [8.223, 7.359, 7.76], [0.26, 7.228, 6.579], [1.817, 6.752, 6.615], [8.934, 8.699, 5.6], [7.515, 2.29, 10.503], [0.621, 2.709, 27.23], [4.664, 2.542, 23.552], [3.216, 4.46, 26.146], [7.256, 7.848, 22.342], [8.464, 7.96, 26.122], [7.909, 4.076, 20.03], [2.099, 6.208, 25.85], [3.785, 4.425, 23.925], [7.344, 6.21, 25.838], [7.7, 4.503, 21.987], [4.587, 4.464, 27.619], [7.029, 11.454, 27.656], [5.881, 2.708, 27.242], [5.459, 9.601, 18.706], [3.217, 7.961, 26.143], [7.456, 11.699, 22.355], [8.462, 11.459, 26.121], [1.773, 4.457, 27.667], [9.841, 5.32, 16.587], [3.453, 7.924, 24.09], [9.911, 11.151, 16.062], [5.881, 6.209, 27.239], [9.831, 4.459, 27.597], [0.625, 6.207, 27.232], [6.283, 5.933, 22.438], [5.148, 4.015, 20.046], [9.17, 8.975, 13.288], [4.626, 2.716, 25.66], [4.626, 9.71, 25.659], [7.03, 7.96, 27.653], [1.772, 7.96, 27.659], [7.689, 7.856, 20.197], [7.345, 9.709, 25.835], [9.873, 2.713, 25.641], [8.825, 2.689, 22.052], [8.762, 4.5, 23.884], [9.874, 9.713, 25.642], [3.999, 2.343, 17.984], [0.74, 11.491, 23.754], [5.883, 9.707, 27.237], [4.611, 6.34, 23.556], [7.029, 4.461, 27.655], [0.625, 9.71, 27.23], [8.62, 7.939, 23.98], [3.214, 11.463, 26.142], [4.585, 11.463, 27.614], [3.409, 2.495, 21.969], [1.77, 11.46, 27.663], [8.866, 4.397, 18.192], [3.074, 9.572, 22.15], [4.611, 9.562, 23.514], [3.455, 2.309, 14.797], [9.832, 7.961, 27.597], [4.585, 7.961, 27.619], [4.282, 4.637, 16.298], [9.952, 9.72, 23.498], [1.792, 4.804, 14.993], [7.277, 9.753, 19.515], [1.495, 8.3, 19.506], [-0.319, 6.377, 23.479], [8.462, 4.46, 26.122], [-0.362, 2.788, 23.54], [2.098, 2.712, 25.847], [9.874, 6.208, 25.644], [3.433, 6.19, 21.953], [2.1, 9.713, 25.849], [4.624, 6.214, 25.659], [9.791, 5.904, 19.335], [9.829, 11.465, 27.596], [7.345, 2.709, 25.844], [6.342, 3.094, 22.611], [4.179, 6.648, 16.253], [9.9, 7.648, 20.053], [5.972, 9.282, 16.404], [7.052, 4.318, 17.62], [6.06, 2.94, 18.95], [2.014, 11.397, 22.019], [7.641, 9.56, 17.504], [2.114, 4.648, 21.75], [3.08, 1.309, 16.727], [0.455, 0.569, 9.641], [5.921, 8.039, 23.82], [3.939, 4.128, 14.367], [3.046, 4.051, 12.519], [3.397, 11.406, 23.985], [0.114, 10.212, 14.205], [8.771, 6.39, 21.952], [8.501, 4.295, 13.395], [4.992, 11.021, 16.177], [2.02, 10.57, 15.691], [3.219, 10.835, 20.092], [10.155, 7.921, 17.773], [4.295, 8.521, 15.378], [8.282, 9.741, 22.156], [0.6, 6.27, 15.379], [5.87, 7.338, 16.993], [1.251, 8.966, 17.521], [6.782, 1.704, 17.892], [9.985, 6.231, 13.698], [2.138, 4.444, 19.961], [6.939, 11.534, 20.423], [2.199, 7.015, 16.738], [0.711, 6.234, 21.592], [0.584, 8.113, 23.549], [3.814, 9.002, 20.04], [1.827, 9.648, 13.179], [9.491, 9.466, 19.714], [3.233, 8.117, 12.852], [3.098, 9.491, 17.762], [4.17, 7.343, 19.48], [0.88, 10.994, 18.168], [5.602, 9.063, 21.479], [4.638, 8.984, 12.271], [10.306, 1.225, 13.312], [0.391, 8.475, 15.39], [0.544, 10.15, 21.696], [0.883, 4.571, 23.555], [5.836, 11.249, 23.446], [8.722, 11.543, 24.018], [9.56, 2.571, 18.002]]}, "run_times": ["melt and quench of 2 cells with the learned potential PET-MAD, 64 runs (192 atoms): 3,184 to 7,906 s each on 4 vCPUs (AMD EPYC, Intel Xeon).", "r²SCAN relaxation, 128 runs (192 atoms): 1,016 to 10,690 s each on 16 vCPUs (AMD EPYC, Intel Xeon).", "HSE06 single point, 4 runs (192 atoms): 844 to 1,442 s each on 16 vCPUs (AMD EPYC)."]}